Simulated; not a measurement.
{"series": "Wet etching of SiH–Si across the dimer of a nine-atom cage cut from Si(100) and capped with H, with 3 further water molecules", "what_changes": "the etchant", "about": "These values are gathered from the members' own records, and the series may have further members that aren't given here. A pair of members is compared in the methods that have both. The methods disagree on it if two put it in opposite orders, each by more than any stated margin, and it's otherwise too close to tell if one is within that margin. Signs are counted likewise. A percentage is null where the mean size is within the margin. Agreement between methods doesn't show that they're right.", "quantities": [{"quantity": "the free-energy barrier at 25 °C, in kJ/mol, as the largest rise from the separate reactants, their complex or an intermediate", "methods_and_checks": ["Each cluster is a free molecule, whose name gives the bond that breaks after a dash, or as atoms 1 and 2 of its SMILES, and one step's rate isn't a film's etch rate. The functionals' values are def2-TZVPD single points by PySCF 2.15.1, in SMD water unless another continuum is named, on B3LYP-D4's structures, which a learned potential proposed, and with B3LYP-D4's vibrations. Any CCSD(T) is Psi4 1.11's DLPNO, with MP2's correction to the basis limit and ωB97M-V's solvation. The separate reactants are the cluster alone, and the etchant with its waters, each at 1 mol/L but for water, which is pure. Every method's barrier is along the path whose top is the lowest found by ωB97M-V, though it may start from a minimum beside that path, and every method's highest free energy is on that same path, which needn't be the lowest by the other methods. These calculations missed their check against measurements. ωB97M-V's barriers are 13 kJ/mol (17%) off on average for molecules in water, and order 49 of 53 clearly different pairs rightly, but its differences are about as far off as the measured ones are large. Against films' etch rates it's 27 kJ/mol (30%) off for Si, Ge and their compounds, and 44 (54%) too low for metals' oxides. It orders only 24 of 35 clear pairs of films rightly, and wrongly makes nitride faster than silica in dilute HF, and Ge slower than Si in H₂O₂.", {"for": ["OH⁻"], "about": "Water's own path also runs in such a bath, so a barrier above water's doesn't mean that this etchant slows the step."}, {"for": ["H₂O₂, as an oxidant", "HO₂⁻, as an oxidant", "peracetic acid, as an oxidant"], "about": "In our oxidations by peroxides, ωB97M-V is on average 14 kJ/mol (about 12% of the barrier) above CCSD(T) at 100 highest saddles whose O–O is over 1.7 Å, by up to 49, but on average level with it at 292 shorter ones. So a barrier with a long O–O is probably too high, and its choice between two mechanisms with unlike O–O lengths is unreliable."}, {"for": ["H₂O₂, as an oxidant", "HO₂⁻, as an oxidant", "peracetic acid, as an oxidant"], "about": "The products' complex is the lowest oxidised form that was found, which may lie further steps beyond the last saddle."}], "members": [{"member": "water", "note": "Direct.", "ωB97M-V": 96.8, "PBE0-D3(BJ)": 92.0, "r²SCAN-D4": 91.8, "LC-ωPBE-D3(BJ)": 105.9, "ωB97M-V in C-PCM": 106.7}, {"member": "OH⁻", "note": "Associative.", "ωB97M-V": 48.5, "PBE0-D3(BJ)": 52.9, "r²SCAN-D4": 48.5, "LC-ωPBE-D3(BJ)": 62.4, "ωB97M-V in C-PCM": 42.8}, {"member": "HF", "note": "Direct. Its record lists a doubt.", "ωB97M-V": 94.6, "PBE0-D3(BJ)": 102.2, "r²SCAN-D4": 95.7, "LC-ωPBE-D3(BJ)": 115.8, "ωB97M-V in C-PCM": 109.8}, {"member": "F⁻", "note": "Associative.", "ωB97M-V": 82.7, "PBE0-D3(BJ)": 92.4, "r²SCAN-D4": 79.6, "LC-ωPBE-D3(BJ)": 102.4, "ωB97M-V in C-PCM": 78.8}, {"member": "HF₂⁻", "note": "Associative.", "ωB97M-V": 83.3, "PBE0-D3(BJ)": 90.1, "r²SCAN-D4": 82.8, "LC-ωPBE-D3(BJ)": 106.5, "ωB97M-V in C-PCM": 83.8}, {"member": "H₂O₂, as an oxidant", "note": "Oxidation in several steps.", "ωB97M-V": 120.2, "PBE0-D3(BJ)": 113.5, "r²SCAN-D4": 93.2, "LC-ωPBE-D3(BJ)": 138.6, "ωB97M-V in C-PCM": 127.4}, {"member": "HO₂⁻, as an oxidant", "note": "Oxidation in several steps.", "ωB97M-V": 56.7, "PBE0-D3(BJ)": 50.7, "r²SCAN-D4": 42.7, "LC-ωPBE-D3(BJ)": 84.4, "ωB97M-V in C-PCM": 52.6}, {"member": "peracetic acid, as an oxidant", "note": "Oxidation in one step.", "ωB97M-V": 111.1, "PBE0-D3(BJ)": 99.8, "r²SCAN-D4": 72.2, "LC-ωPBE-D3(BJ)": 129.5, "ωB97M-V in C-PCM": 126.5}], "agreement": {"margin": 4.0, "all methods": {"on_each_member's_sign": {"agree": 8, "disagree": 0}, "on_each_pair's_order": {"agree": 16, "disagree": 5, "too_close_to_tell": 7}}, "PBE0-D3(BJ) against ωB97M-V": {"on_each_member's_sign": {"agree": 8, "disagree": 0}, "on_each_pair's_order": {"agree": 22, "disagree": 0, "too_close_to_tell": 6}, "mean_difference": -0.0375, "mean_absolute_difference_as_percent_of_the_mean_size": 8.3, "mean_absolute_difference_in_changes_between_members_as_percent_of_their_mean_size": 32.2}, "r²SCAN-D4 against ωB97M-V": {"on_each_member's_sign": {"agree": 8, "disagree": 0}, "on_each_pair's_order": {"agree": 19, "disagree": 5, "too_close_to_tell": 4}, "mean_difference": -10.9, "mean_absolute_difference_as_percent_of_the_mean_size": 12.9, "mean_absolute_difference_in_changes_between_members_as_percent_of_their_mean_size": 55.3}, "LC-ωPBE-D3(BJ) against ωB97M-V": {"on_each_member's_sign": {"agree": 8, "disagree": 0}, "on_each_pair's_order": {"agree": 24, "disagree": 0, "too_close_to_tell": 4}, "mean_difference": 19.0, "mean_absolute_difference_as_percent_of_the_mean_size": 21.8, "mean_absolute_difference_in_changes_between_members_as_percent_of_their_mean_size": 22.5}, "ωB97M-V in C-PCM against ωB97M-V": {"on_each_member's_sign": {"agree": 8, "disagree": 0}, "on_each_pair's_order": {"agree": 25, "disagree": 0, "too_close_to_tell": 3}, "mean_difference": 4.31, "mean_absolute_difference_as_percent_of_the_mean_size": 8.9, "mean_absolute_difference_in_changes_between_members_as_percent_of_their_mean_size": 35.3}}}, {"quantity": "the path's highest free energy above the separate reactants at 25 °C, in kJ/mol", "methods_and_checks": ["Each cluster is a free molecule, whose name gives the bond that breaks after a dash, or as atoms 1 and 2 of its SMILES, and one step's rate isn't a film's etch rate. The functionals' values are def2-TZVPD single points by PySCF 2.15.1, in SMD water unless another continuum is named, on B3LYP-D4's structures, which a learned potential proposed, and with B3LYP-D4's vibrations. Any CCSD(T) is Psi4 1.11's DLPNO, with MP2's correction to the basis limit and ωB97M-V's solvation. The separate reactants are the cluster alone, and the etchant with its waters, each at 1 mol/L but for water, which is pure. Every method's barrier is along the path whose top is the lowest found by ωB97M-V, though it may start from a minimum beside that path, and every method's highest free energy is on that same path, which needn't be the lowest by the other methods. These calculations missed their check against measurements. ωB97M-V's barriers are 13 kJ/mol (17%) off on average for molecules in water, and order 49 of 53 clearly different pairs rightly, but its differences are about as far off as the measured ones are large. Against films' etch rates it's 27 kJ/mol (30%) off for Si, Ge and their compounds, and 44 (54%) too low for metals' oxides. It orders only 24 of 35 clear pairs of films rightly, and wrongly makes nitride faster than silica in dilute HF, and Ge slower than Si in H₂O₂.", {"for": ["OH⁻"], "about": "Water's own path also runs in such a bath, so a barrier above water's doesn't mean that this etchant slows the step."}, {"for": ["H₂O₂, as an oxidant", "HO₂⁻, as an oxidant", "peracetic acid, as an oxidant"], "about": "In our oxidations by peroxides, ωB97M-V is on average 14 kJ/mol (about 12% of the barrier) above CCSD(T) at 100 highest saddles whose O–O is over 1.7 Å, by up to 49, but on average level with it at 292 shorter ones. So a barrier with a long O–O is probably too high, and its choice between two mechanisms with unlike O–O lengths is unreliable."}, {"for": ["H₂O₂, as an oxidant", "HO₂⁻, as an oxidant", "peracetic acid, as an oxidant"], "about": "The products' complex is the lowest oxidised form that was found, which may lie further steps beyond the last saddle."}], "members": [{"member": "water", "ωB97M-V": 96.8, "PBE0-D3(BJ)": 92.0, "r²SCAN-D4": 91.8, "LC-ωPBE-D3(BJ)": 105.9, "ωB97M-V in C-PCM": 106.7}, {"member": "OH⁻", "ωB97M-V": 48.5, "PBE0-D3(BJ)": 52.9, "r²SCAN-D4": 48.5, "LC-ωPBE-D3(BJ)": 62.4, "ωB97M-V in C-PCM": 42.8}, {"member": "HF", "ωB97M-V": 94.6, "PBE0-D3(BJ)": 102.2, "r²SCAN-D4": 95.7, "LC-ωPBE-D3(BJ)": 115.8, "ωB97M-V in C-PCM": 109.8}, {"member": "F⁻", "ωB97M-V": 82.7, "PBE0-D3(BJ)": 92.4, "r²SCAN-D4": 79.6, "LC-ωPBE-D3(BJ)": 102.4, "ωB97M-V in C-PCM": 78.8}, {"member": "HF₂⁻", "ωB97M-V": 83.3, "PBE0-D3(BJ)": 90.1, "r²SCAN-D4": 82.8, "LC-ωPBE-D3(BJ)": 106.5, "ωB97M-V in C-PCM": 83.8}, {"member": "H₂O₂, as an oxidant", "ωB97M-V": 120.2, "PBE0-D3(BJ)": 113.5, "r²SCAN-D4": 93.2, "LC-ωPBE-D3(BJ)": 138.6, "ωB97M-V in C-PCM": 127.4}, {"member": "HO₂⁻, as an oxidant", "ωB97M-V": 56.7, "PBE0-D3(BJ)": 50.7, "r²SCAN-D4": 42.7, "LC-ωPBE-D3(BJ)": 84.4, "ωB97M-V in C-PCM": 52.6}, {"member": "peracetic acid, as an oxidant", "ωB97M-V": 111.1, "PBE0-D3(BJ)": 99.8, "r²SCAN-D4": 72.2, "LC-ωPBE-D3(BJ)": 129.5, "ωB97M-V in C-PCM": 126.5}], "agreement": {"margin": 4.0, "all methods": {"on_each_member's_sign": {"agree": 8, "disagree": 0}, "on_each_pair's_order": {"agree": 16, "disagree": 5, "too_close_to_tell": 7}}, "PBE0-D3(BJ) against ωB97M-V": {"on_each_member's_sign": {"agree": 8, "disagree": 0}, "on_each_pair's_order": {"agree": 22, "disagree": 0, "too_close_to_tell": 6}, "mean_difference": -0.0375, "mean_absolute_difference_as_percent_of_the_mean_size": 8.3, "mean_absolute_difference_in_changes_between_members_as_percent_of_their_mean_size": 32.2}, "r²SCAN-D4 against ωB97M-V": {"on_each_member's_sign": {"agree": 8, "disagree": 0}, "on_each_pair's_order": {"agree": 19, "disagree": 5, "too_close_to_tell": 4}, "mean_difference": -10.9, "mean_absolute_difference_as_percent_of_the_mean_size": 12.9, "mean_absolute_difference_in_changes_between_members_as_percent_of_their_mean_size": 55.3}, "LC-ωPBE-D3(BJ) against ωB97M-V": {"on_each_member's_sign": {"agree": 8, "disagree": 0}, "on_each_pair's_order": {"agree": 24, "disagree": 0, "too_close_to_tell": 4}, "mean_difference": 19.0, "mean_absolute_difference_as_percent_of_the_mean_size": 21.8, "mean_absolute_difference_in_changes_between_members_as_percent_of_their_mean_size": 22.5}, "ωB97M-V in C-PCM against ωB97M-V": {"on_each_member's_sign": {"agree": 8, "disagree": 0}, "on_each_pair's_order": {"agree": 25, "disagree": 0, "too_close_to_tell": 3}, "mean_difference": 4.31, "mean_absolute_difference_as_percent_of_the_mean_size": 8.9, "mean_absolute_difference_in_changes_between_members_as_percent_of_their_mean_size": 35.3}}}, {"quantity": "the free energy of the whole reaction with the neutral reagent, between separate molecules with no explicit water at 25 °C, in kJ/mol", "methods_and_checks": ["Each cluster is a free molecule, whose name gives the bond that breaks after a dash, or as atoms 1 and 2 of its SMILES, and one step's rate isn't a film's etch rate. The functionals' values are def2-TZVPD single points by PySCF 2.15.1, in SMD water unless another continuum is named, on B3LYP-D4's structures, which a learned potential proposed, and with B3LYP-D4's vibrations. Any CCSD(T) is Psi4 1.11's DLPNO, with MP2's correction to the basis limit and ωB97M-V's solvation. The separate reactants are the cluster alone, and the etchant with its waters, each at 1 mol/L but for water, which is pure.", "Against eight measured equilibria, ωB97M-V's net reactions are 28 kJ/mol (109%) too favourable for the four in which HF replaces a borate's OH, and 6 (47%) off on average for the rest.", {"for": ["HF"], "about": "Against the NBS tables (Wagman et al., J. Phys. Chem. Ref. Data 11, Suppl. 2, 1982), ωB97M-V in SMD hydrates a lone HF 14 kJ/mol (43%) too weakly, and a water 4 kJ/mol (16%) too strongly, which by itself makes the side with HF too high."}], "members": [{"member": "water", "ωB97M-V": -41.3, "PBE0-D3(BJ)": -25.1, "r²SCAN-D4": -39.0, "LC-ωPBE-D3(BJ)": -30.2, "CCSD(T)": -32.7, "ωB97M-V in C-PCM": -43.9}, {"member": "HF", "ωB97M-V": -72.1, "PBE0-D3(BJ)": -53.1, "r²SCAN-D4": -69.7, "LC-ωPBE-D3(BJ)": -59.8, "CCSD(T)": -62.5, "ωB97M-V in C-PCM": -71.8}, {"member": "H₂O₂, as an oxidant", "ωB97M-V": -470.1, "PBE0-D3(BJ)": -445.7, "r²SCAN-D4": -460.6, "LC-ωPBE-D3(BJ)": -462.5, "CCSD(T)": -475.1, "ωB97M-V in C-PCM": -471.9}, {"member": "peracetic acid, as an oxidant", "ωB97M-V": -473.5, "PBE0-D3(BJ)": -446.7, "r²SCAN-D4": -454.5, "LC-ωPBE-D3(BJ)": -466.9, "CCSD(T)": -475.7, "ωB97M-V in C-PCM": -473.4}], "agreement": {"margin": 4.0, "all methods": {"on_each_member's_sign": {"agree": 4, "disagree": 0}, "on_each_pair's_order": {"agree": 5, "disagree": 1}}, "PBE0-D3(BJ) against ωB97M-V": {"on_each_member's_sign": {"agree": 4, "disagree": 0}, "on_each_pair's_order": {"agree": 5, "disagree": 0, "too_close_to_tell": 1}, "mean_difference": 21.6, "mean_absolute_difference_as_percent_of_the_mean_size": 8.2, "mean_absolute_difference_in_changes_between_members_as_percent_of_their_mean_size": 2.2}, "r²SCAN-D4 against ωB97M-V": {"on_each_member's_sign": {"agree": 4, "disagree": 0}, "on_each_pair's_order": {"agree": 5, "disagree": 0, "too_close_to_tell": 1}, "mean_difference": 8.3, "mean_absolute_difference_as_percent_of_the_mean_size": 3.1, "mean_absolute_difference_in_changes_between_members_as_percent_of_their_mean_size": 3.4}, "LC-ωPBE-D3(BJ) against ωB97M-V": {"on_each_member's_sign": {"agree": 4, "disagree": 0}, "on_each_pair's_order": {"agree": 5, "disagree": 0, "too_close_to_tell": 1}, "mean_difference": 9.4, "mean_absolute_difference_as_percent_of_the_mean_size": 3.6, "mean_absolute_difference_in_changes_between_members_as_percent_of_their_mean_size": 1.2}, "CCSD(T) against ωB97M-V": {"on_each_member's_sign": {"agree": 4, "disagree": 0}, "on_each_pair's_order": {"agree": 5, "disagree": 0, "too_close_to_tell": 1}, "mean_difference": 2.75, "mean_absolute_difference_as_percent_of_the_mean_size": 2.4, "mean_absolute_difference_in_changes_between_members_as_percent_of_their_mean_size": 3.2}, "ωB97M-V in C-PCM against ωB97M-V": {"on_each_member's_sign": {"agree": 4, "disagree": 0}, "on_each_pair's_order": {"agree": 5, "disagree": 0, "too_close_to_tell": 1}, "mean_difference": -1.0, "mean_absolute_difference_as_percent_of_the_mean_size": 0.5, "mean_absolute_difference_in_changes_between_members_as_percent_of_their_mean_size": 0.6}}}]}